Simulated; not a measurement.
{"material": "amorphous AlLaO₃ on Si", "family": "amorphous insulators on silicon, germanium and other cubic channels", "design": {"channel": "Si", "host": "Al", "guest": "La", "share": 0.5, "nitrogen": 0}, "what": "one periodic stack of amorphous AlLaO₃ and Si(001), with two interfaces", "formula": "Al23La23O85Si88", "method": "A stack is periodic, with two abrupt interfaces on Si(001), and has no native oxide, interlayer, hydrogen or fixed charge. The insulator has just enough extra anions to take the electrons of the faces' cut bonds. The insulator was melted and quenched between the faces by the learned potential PET-MAD, with every mass set to 25 u, under restraints that keep the channel whole, its back bonds free of anions, the anions apart and the film unpolarised. Then r²SCAN relaxed it for up to about eight steps at one k-point, with the channel's inner planes held, and lined up the two sides by the potentials at their atoms. The insulator's edges are medians over 6 cells of the glass alone, which PET-MAD quenched and r²SCAN relaxed. They are from PBE0 with 1/ε∞ of exact exchange, in one snapshot of PET-MAD's zero-point and 300 K vibrations. The channel's edges are HSE06's at r²SCAN's lattice, with the valence edge raised as spin–orbit coupling raises r²SCAN's. The code is our DFT code, but for the channel's lattice and spin–orbit shift and the glass's ε∞, which are VASP's.", "check_against_measurements": {"summary": "This method failed its check, against internal photoemission from one group on 12 channels and photoemission from seven groups on silicon. Between channels, a change in the insulator's conduction edge over the channel's valence edge was 0.68 eV off (root mean square), where 0.5 was allowed and predicting no change gives 0.70. A change of insulator was 0.69 eV off for electrons, against 0.64, and 0.87 for holes, against 0.92. Without silica, both were about twice as far off as predicting no change. Against internal photoemission, the conduction edges of insulators other than silica lay 0.5 eV too low on silicon, on average, and 0.5 eV too high on germanium. Barriers for holes were 0.7 eV too high on average, and Al₂O₃'s and HfO₂'s on silicon 0.9 to 2.3 eV too high. Nine of the alloy channels weren't compared, SiGe among them. The channel's gap, which the barrier for electrons subtracts, is unchecked, as are the density, the permittivity and the bonds.", "properties": {}}, "caveats": ["The potential feels no long-range field, and it sets where the ions near the interface end up, and so the interface's dipole. Melting eight pairs again in r²SCAN moved their mean barriers by up to 0.7 eV, and the standard errors leave that out.", "A stack has a gap if r²SCAN gives it over 0.3 eV at its one k-point. The others are averaged in, and the mean is unsound if they are the majority.", "By our own rule, a cell is partly crystallised if its cations' strongest Bragg peak is over half a perfect crystal's. Glassy ones have 0.15 to 0.4 of it, and some lie between.", "The hybrid's gaps of these glasses can miss those of real films by about 2 eV either way. Silica's is 9.9 eV against a measured 8.9 (Afanas'ev and Stesmans, 2000)."], "against_photoemission": "In this design's mean, the insulator's conduction edge over the channel's valence edge is 0.14 eV above one group's measured value, and the barrier for holes is 0.30 eV above what follows from that group's gap of the insulator.", "this_stack": {"electron_barrier_ev": 2.328, "hole_barrier_ev": 2.695, "r2scan_gap_at_one_k_point_ev": 1.17}, "mean_of_all_stacks": {"electron_barrier_ev": 2.124, "hole_barrier_ev": 2.901, "percent_with_a_gap": 100.0}, "partly_crystallised": false, "strongest_bragg_peak_of_the_cations": 0.166, "mean_atom_of_the_channel_faces": {"bonds_to_insulator_anions": 2.0, "bonds_to_insulator_cations": 0.0, "bonds_along_the_face": 0.0, "share_with_under_four_bonds": 0.0}, "largest_force_left_ev_angstrom": 0.105, "quench_ps": 13.8, "structure_from_learned_potential": {"lattice_angstrom": [[10.88, 0.0, 0.0], [0.0, 10.88, 0.0], [0.0, 0.0, 31.531]], "sites_fractional": [["Si", 0.9796, 0.982, 0.4344], ["Si", 0.2788, 0.2715, 0.4285], ["Si", 0.0311, 0.5188, 0.4288], ["Si", 0.2348, 0.7367, 0.4271], ["Si", 0.5263, 0.026, 0.4335], ["Si", 0.7332, 0.2338, 0.4332], ["Si", 0.4863, 0.4815, 0.4264], ["Si", 0.7718, 0.774, 0.4335], ["Si", 0.1324, 0.3752, 0.3864], ["Si", 0.3837, 0.1255, 0.388], ["Si", 0.1223, 0.8807, 0.3883], ["Si", 0.3787, 0.6278, 0.3863], ["Si", 0.6292, 0.3708, 0.3868], ["Si", 0.8746, 0.1246, 0.3906], ["Si", 0.6311, 0.8812, 0.39], ["Si", 0.8767, 0.6262, 0.3904], ["Si", 0.0, 0.2491, 0.3463], ["Si", 0.2519, 0.0027, 0.3458], ["Si", 0.9997, 0.7511, 0.3454], ["Si", 0.253, 0.5027, 0.3435], ["Si", 0.5022, 0.2505, 0.3437], ["Si", 0.753, 0.0025, 0.3451], ["Si", 0.5056, 0.7555, 0.3458], ["Si", 0.7525, 0.5021, 0.3459], ["Si", 0.125, 0.125, 0.3019], ["Si", 0.375, 0.375, 0.3019], ["Si", 0.125, 0.625, 0.3019], ["Si", 0.375, 0.875, 0.3019], ["Si", 0.625, 0.125, 0.3019], ["Si", 0.875, 0.375, 0.3019], ["Si", 0.625, 0.625, 0.3019], ["Si", 0.875, 0.875, 0.3019], ["Si", 0.0, 0.0, 0.2588], ["Si", 0.25, 0.25, 0.2588], ["Si", 0.0, 0.5, 0.2588], ["Si", 0.25, 0.75, 0.2588], ["Si", 0.5, 0.0, 0.2588], ["Si", 0.75, 0.25, 0.2588], ["Si", 0.5, 0.5, 0.2588], ["Si", 0.75, 0.75, 0.2588], ["Si", 0.125, 0.375, 0.2156], ["Si", 0.375, 0.125, 0.2156], ["Si", 0.125, 0.875, 0.2156], ["Si", 0.375, 0.625, 0.2156], ["Si", 0.625, 0.375, 0.2156], ["Si", 0.875, 0.125, 0.2156], ["Si", 0.625, 0.875, 0.2156], ["Si", 0.875, 0.625, 0.2156], ["Si", 0.0, 0.25, 0.1725], ["Si", 0.25, 0.0, 0.1725], ["Si", 0.0, 0.75, 0.1725], ["Si", 0.25, 0.5, 0.1725], ["Si", 0.5, 0.25, 0.1725], ["Si", 0.75, 0.0, 0.1725], ["Si", 0.5, 0.75, 0.1725], ["Si", 0.75, 0.5, 0.1725], ["Si", 0.125, 0.125, 0.1294], ["Si", 0.375, 0.375, 0.1294], ["Si", 0.125, 0.625, 0.1294], ["Si", 0.375, 0.875, 0.1294], ["Si", 0.625, 0.125, 0.1294], ["Si", 0.875, 0.375, 0.1294], ["Si", 0.625, 0.625, 0.1294], ["Si", 0.875, 0.875, 0.1294], ["Si", 0.9993, 0.0002, 0.0855], ["Si", 0.2523, 0.2476, 0.0857], ["Si", 0.0, 0.4998, 0.0871], ["Si", 0.2481, 0.7519, 0.0863], ["Si", 0.4986, 0.0, 0.0879], ["Si", 0.7494, 0.2499, 0.0868], ["Si", 0.4983, 0.5011, 0.0851], ["Si", 0.7457, 0.7533, 0.0858], ["Si", 0.1254, 0.3729, 0.044], ["Si", 0.3732, 0.1153, 0.0434], ["Si", 0.1251, 0.8771, 0.0422], ["Si", 0.3735, 0.6295, 0.0421], ["Si", 0.6209, 0.3695, 0.043], ["Si", 0.8701, 0.1225, 0.0432], ["Si", 0.6192, 0.8805, 0.0433], ["Si", 0.8726, 0.6262, 0.0451], ["Si", 0.98, 0.2658, 0.0031], ["Si", 0.2646, 0.9808, 0.997], ["Si", 0.0142, 0.7326, 0.0028], ["Si", 0.2242, 0.5207, 0.0019], ["Si", 0.5142, 0.2176, 0.0006], ["Si", 0.7268, 0.0186, 0.9994], ["Si", 0.4774, 0.7802, 0.9989], ["Si", 0.7711, 0.4787, 0.0041], ["O", 0.9284, 0.3239, 0.6788], ["Al", 0.1006, 0.4365, 0.832], ["La", 0.8037, 0.2812, 0.6194], ["O", 0.6911, 0.2709, 0.7483], ["O", 0.7894, 0.9518, 0.9599], ["O", 0.0399, 0.8591, 0.8011], ["O", 0.3676, 0.6042, 0.5336], ["La", 0.2306, 0.2514, 0.9233], ["O", 0.1332, 0.6283, 0.4415], ["O", 0.1424, 0.2829, 0.6223], ["O", 0.2494, 0.7451, 0.6283], ["O", 0.2034, 0.0469, 0.9568], ["O", 0.145, 0.877, 0.7164], ["O", 0.9656, 0.0941, 0.6126], ["O", 0.334, 0.534, 0.74], ["O", 0.092, 0.5537, 0.5951], ["La", 0.4984, 0.4966, 0.9551], ["La", 0.8886, 0.3544, 0.7541], ["O", 0.7696, 0.5188, 0.7384], ["Al", 0.0489, 0.0053, 0.717], ["O", 0.3794, 0.3805, 0.4437], ["Al", 0.9367, 0.5386, 0.5777], ["La", 0.2506, 0.9989, 0.5048], ["O", 0.2558, 0.4909, 0.8287], ["O", 0.213, 0.5007, 0.6576], ["O", 0.1778, 0.3236, 0.7166], ["O", 0.7948, 0.2998, 0.4735], ["Al", 0.4723, 0.3168, 0.6386], ["O", 0.2683, 0.4793, 0.9546], ["Al", 0.3674, 0.0564, 0.655], ["O", 0.8263, 0.5779, 0.6148], ["O", 0.3807, 0.4047, 0.6027], ["O", 0.4571, 0.1615, 0.6269], ["O", 0.7344, 0.6622, 0.8288], ["Al", 0.318, 0.5909, 0.7907], ["Al", 0.1245, 0.1638, 0.8126], ["O", 0.4248, 0.3599, 0.6899], ["O", 0.8978, 0.99, 0.6991], ["La", 0.762, 0.7462, 0.9231], ["O", 0.8809, 0.8721, 0.4491], ["O", 0.8414, 0.7684, 0.7496], ["O", 0.2774, 0.7851, 0.4735], ["Al", 0.8517, 0.5565, 0.8368], ["O", 0.6257, 0.1252, 0.9851], ["O", 0.1205, 0.1192, 0.8655], ["O", 0.5308, 0.9596, 0.7576], ["Al", 0.8721, 0.9974, 0.6437], ["O", 0.6226, 0.4782, 0.5512], ["O", 0.1484, 0.1309, 0.5515], ["La", 0.6944, 0.2097, 0.8318], ["O", 0.2389, 0.0117, 0.6221], ["O", 0.2382, 0.723, 0.784], ["O", 0.4635, 0.5829, 0.8153], ["O", 0.2749, 0.1977, 0.7885], ["Al", 0.5847, 0.6926, 0.8104], ["O", 0.7148, 0.7243, 0.4775], ["Al", 0.8592, 0.709, 0.6469], ["O", 0.6244, 0.3718, 0.6381], ["O", 0.8956, 0.5892, 0.8902], ["La", 0.8288, 0.8811, 0.8116], ["O", 0.7456, 0.9984, 0.5506], ["La", 0.1054, 0.6417, 0.9075], ["La", 0.4232, 0.4078, 0.5271], ["Al", 0.4203, 0.4414, 0.8474], ["O", 0.0506, 0.3059, 0.806], ["O", 0.6253, 0.1343, 0.4471], ["O", 0.8028, 0.4017, 0.8346], ["La", 0.588, 0.9621, 0.5962], ["O", 0.1392, 0.8475, 0.5531], ["O", 0.0057, 0.6769, 0.6694], ["Al", 0.1927, 0.8435, 0.8208], ["O", 0.1186, 0.6253, 0.9898], ["O", 0.5014, 0.0992, 0.8339], ["O", 0.7179, 0.7036, 0.6742], ["O", 0.5447, 0.5304, 0.4703], ["Al", 0.2873, 0.4348, 0.7009], ["O", 0.0862, 0.0969, 0.7623], ["Al", 0.2209, 0.1682, 0.7346], ["La", 0.159, 0.6373, 0.5231], ["La", 0.6006, 0.5885, 0.6128], ["O", 0.5844, 0.6819, 0.7537], ["O", 0.3476, 0.2977, 0.8673], ["O", 0.9703, 0.7697, 0.9554], ["La", 0.3631, 0.8616, 0.7251], ["O", 0.4652, 0.9669, 0.4751], ["O", 0.0188, 0.228, 0.955], ["Al", 0.1391, 0.639, 0.6412], ["O", 0.4611, 0.9252, 0.6607], ["Al", 0.3976, 0.2154, 0.8227], ["O", 0.4953, 0.3408, 0.808], ["O", 0.1996, 0.4088, 0.5432], ["Al", 0.1247, 0.1204, 0.6062], ["O", 0.3183, 0.9347, 0.8048], ["O", 0.5462, 0.7178, 0.9591], ["O", 0.0844, 0.4157, 0.8874], ["Al", 0.2128, 0.4204, 0.6008], ["O", 0.7304, 0.0795, 0.6445], ["O", 0.3674, 0.8748, 0.9837], ["La", 0.4992, 0.7558, 0.5086], ["O", 0.7793, 0.0721, 0.7875], ["O", 0.0291, 0.031, 0.4797], ["Al", 0.0789, 0.2768, 0.6739], ["Al", 0.2565, 0.8679, 0.5933], ["O", 0.9973, 0.5494, 0.8088], ["O", 0.7261, 0.5201, 0.9571], ["Al", 0.4774, 0.9541, 0.8111], ["La", 0.9792, 0.0208, 0.9137], ["O", 0.3835, 0.9017, 0.5591], ["La", 0.0398, 0.2712, 0.5117], ["O", 0.8336, 0.1722, 0.8871], ["O", 0.8778, 0.3757, 0.9914], ["O", 0.5658, 0.8367, 0.8331], ["La", 0.8812, 0.3638, 0.9092], ["O", 0.606, 0.7567, 0.5716], ["O", 0.9049, 0.3881, 0.5605], ["O", 0.3374, 0.086, 0.7089], ["O", 0.18, 0.7918, 0.8729], ["O", 0.4414, 0.279, 0.9615], ["La", 0.679, 0.0649, 0.7219], ["La", 0.8977, 0.8815, 0.5406], ["La", 0.5605, 0.4409, 0.7452], ["O", 0.111, 0.1233, 0.6845], ["O", 0.8682, 0.8721, 0.8816], ["O", 0.8669, 0.8509, 0.6195], ["O", 0.5137, 0.482, 0.8895], ["O", 0.9273, 0.6458, 0.5362], ["La", 0.0425, 0.7098, 0.7465], ["Al", 0.7285, 0.6746, 0.7286], ["O", 0.2293, 0.2141, 0.4724], ["La", 0.7664, 0.5078, 0.4995], ["O", 0.9981, 0.4665, 0.4752]]}, "structure_after_r2scan": {"lattice_angstrom": [[10.88, 0.0, 0.0], [0.0, 10.88, 0.0], [0.0, 0.0, 31.531]], "sites_fractional": [["Si", 0.9781, 0.9824, 0.4323], ["Si", 0.2797, 0.2705, 0.4282], ["Si", 0.0287, 0.5177, 0.428], ["Si", 0.2324, 0.7342, 0.4265], ["Si", 0.5244, 0.0251, 0.4329], ["Si", 0.7321, 0.2306, 0.4323], ["Si", 0.4856, 0.4823, 0.4255], ["Si", 0.7719, 0.7733, 0.4331], ["Si", 0.131, 0.3733, 0.3865], ["Si", 0.3831, 0.1251, 0.3874], ["Si", 0.1222, 0.8796, 0.3878], ["Si", 0.3772, 0.6276, 0.3858], ["Si", 0.6286, 0.3705, 0.3866], ["Si", 0.8726, 0.1236, 0.3891], ["Si", 0.6294, 0.8795, 0.3901], ["Si", 0.8754, 0.6258, 0.3899], ["Si", 0.9994, 0.2485, 0.3457], ["Si", 0.2516, 0.0021, 0.3454], ["Si", 0.9993, 0.7504, 0.345], ["Si", 0.2517, 0.5011, 0.3434], ["Si", 0.5019, 0.2503, 0.3433], ["Si", 0.7509, 0.0005, 0.3446], ["Si", 0.5048, 0.7547, 0.3454], ["Si", 0.7517, 0.5013, 0.3454], ["Si", 0.125, 0.125, 0.3019], ["Si", 0.375, 0.375, 0.3019], ["Si", 0.125, 0.625, 0.3019], ["Si", 0.375, 0.875, 0.3019], ["Si", 0.625, 0.125, 0.3019], ["Si", 0.875, 0.375, 0.3019], ["Si", 0.625, 0.625, 0.3019], ["Si", 0.875, 0.875, 0.3019], ["Si", 0.0, 0.0, 0.2588], ["Si", 0.25, 0.25, 0.2588], ["Si", 0.0, 0.5, 0.2588], ["Si", 0.25, 0.75, 0.2588], ["Si", 0.5, 0.0, 0.2588], ["Si", 0.75, 0.25, 0.2588], ["Si", 0.5, 0.5, 0.2588], ["Si", 0.75, 0.75, 0.2588], ["Si", 0.125, 0.375, 0.2156], ["Si", 0.375, 0.125, 0.2156], ["Si", 0.125, 0.875, 0.2156], ["Si", 0.375, 0.625, 0.2156], ["Si", 0.625, 0.375, 0.2156], ["Si", 0.875, 0.125, 0.2156], ["Si", 0.625, 0.875, 0.2156], ["Si", 0.875, 0.625, 0.2156], ["Si", 0.0, 0.25, 0.1725], ["Si", 0.25, 0.0, 0.1725], ["Si", 0.0, 0.75, 0.1725], ["Si", 0.25, 0.5, 0.1725], ["Si", 0.5, 0.25, 0.1725], ["Si", 0.75, 0.0, 0.1725], ["Si", 0.5, 0.75, 0.1725], ["Si", 0.75, 0.5, 0.1725], ["Si", 0.125, 0.125, 0.1294], ["Si", 0.375, 0.375, 0.1294], ["Si", 0.125, 0.625, 0.1294], ["Si", 0.375, 0.875, 0.1294], ["Si", 0.625, 0.125, 0.1294], ["Si", 0.875, 0.375, 0.1294], ["Si", 0.625, 0.625, 0.1294], ["Si", 0.875, 0.875, 0.1294], ["Si", 0.9994, 0.0, 0.0858], ["Si", 0.2522, 0.2478, 0.086], ["Si", 0.9994, 0.5003, 0.0871], ["Si", 0.2484, 0.7513, 0.0863], ["Si", 0.4979, 0.0004, 0.0881], ["Si", 0.7498, 0.2494, 0.0869], ["Si", 0.4985, 0.5009, 0.0853], ["Si", 0.746, 0.7529, 0.0861], ["Si", 0.125, 0.3726, 0.0444], ["Si", 0.3722, 0.1163, 0.0438], ["Si", 0.1255, 0.8772, 0.0425], ["Si", 0.3739, 0.629, 0.042], ["Si", 0.6201, 0.3685, 0.0433], ["Si", 0.8695, 0.121, 0.0433], ["Si", 0.6186, 0.8792, 0.0442], ["Si", 0.872, 0.6269, 0.0446], ["Si", 0.979, 0.2658, 0.0038], ["Si", 0.266, 0.9802, 0.9974], ["Si", 0.0157, 0.7329, 0.0027], ["Si", 0.2236, 0.5195, 0.002], ["Si", 0.513, 0.2177, 0.0006], ["Si", 0.7236, 0.0179, 0.0002], ["Si", 0.4783, 0.7799, 0.999], ["Si", 0.7696, 0.478, 0.0044], ["O", 0.9228, 0.3126, 0.6785], ["Al", 0.0968, 0.4268, 0.8306], ["La", 0.7988, 0.2713, 0.6184], ["O", 0.6917, 0.2614, 0.749], ["O", 0.7848, 0.9482, 0.9609], ["O", 0.0373, 0.8437, 0.8014], ["O", 0.3642, 0.6026, 0.5326], ["La", 0.2297, 0.2475, 0.9234], ["O", 0.131, 0.6263, 0.4408], ["O", 0.1376, 0.2739, 0.6216], ["O", 0.237, 0.7355, 0.6244], ["O", 0.2031, 0.0456, 0.9574], ["O", 0.139, 0.8662, 0.7152], ["O", 0.9591, 0.0868, 0.6122], ["O", 0.3335, 0.5241, 0.7377], ["O", 0.0849, 0.5415, 0.5946], ["La", 0.4959, 0.4964, 0.9533], ["La", 0.8861, 0.3495, 0.7534], ["O", 0.7633, 0.5109, 0.7369], ["Al", 0.0439, 0.995, 0.7164], ["O", 0.3798, 0.3806, 0.4427], ["Al", 0.9314, 0.5265, 0.5769], ["La", 0.2446, 0.9946, 0.5035], ["O", 0.2518, 0.479, 0.8257], ["O", 0.2106, 0.4928, 0.6562], ["O", 0.1716, 0.3161, 0.716], ["O", 0.7962, 0.2949, 0.4725], ["Al", 0.4667, 0.3046, 0.6372], ["O", 0.265, 0.4759, 0.9547], ["Al", 0.3567, 0.0465, 0.6541], ["O", 0.8203, 0.566, 0.6136], ["O", 0.3766, 0.3947, 0.6016], ["O", 0.4491, 0.1494, 0.6257], ["O", 0.7303, 0.6509, 0.8254], ["Al", 0.3149, 0.58, 0.7883], ["Al", 0.119, 0.1533, 0.8121], ["O", 0.4193, 0.3471, 0.6886], ["O", 0.8935, 0.9811, 0.698], ["La", 0.7615, 0.744, 0.9251], ["O", 0.8808, 0.8725, 0.448], ["O", 0.8348, 0.7614, 0.7471], ["O", 0.2752, 0.7821, 0.4729], ["Al", 0.8468, 0.5475, 0.8361], ["O", 0.6231, 0.1238, 0.9851], ["O", 0.1134, 0.111, 0.8655], ["O", 0.5286, 0.952, 0.7563], ["Al", 0.8667, 0.9875, 0.6427], ["O", 0.6185, 0.4626, 0.5498], ["O", 0.142, 0.1266, 0.5499], ["La", 0.6912, 0.2001, 0.8329], ["O", 0.2282, 0.0043, 0.6207], ["O", 0.2351, 0.7117, 0.7806], ["O", 0.459, 0.573, 0.8137], ["O", 0.2691, 0.1864, 0.7878], ["Al", 0.5796, 0.6827, 0.8085], ["O", 0.718, 0.7253, 0.478], ["Al", 0.8517, 0.6973, 0.6459], ["O", 0.6183, 0.3605, 0.6373], ["O", 0.8909, 0.5869, 0.8889], ["La", 0.8247, 0.8666, 0.8117], ["O", 0.7351, 0.9892, 0.5509], ["La", 0.1035, 0.6338, 0.9068], ["La", 0.4162, 0.4064, 0.5257], ["Al", 0.4148, 0.4324, 0.8456], ["O", 0.0459, 0.2958, 0.805], ["O", 0.6242, 0.1322, 0.4469], ["O", 0.799, 0.3926, 0.8357], ["La", 0.5777, 0.9528, 0.5969], ["O", 0.129, 0.8423, 0.5508], ["O", 0.9977, 0.6635, 0.6687], ["Al", 0.1926, 0.8288, 0.8187], ["O", 0.1194, 0.6253, 0.9901], ["O", 0.4971, 0.0894, 0.8332], ["O", 0.7087, 0.6916, 0.6723], ["O", 0.5439, 0.5328, 0.4693], ["Al", 0.2831, 0.4242, 0.6995], ["O", 0.0806, 0.0847, 0.7623], ["Al", 0.214, 0.1584, 0.7339], ["La", 0.1548, 0.6328, 0.5234], ["La", 0.5955, 0.5763, 0.6107], ["O", 0.5764, 0.6739, 0.7517], ["O", 0.3437, 0.2882, 0.8661], ["O", 0.9727, 0.7706, 0.9552], ["La", 0.3595, 0.8528, 0.7248], ["O", 0.4606, 0.9665, 0.4742], ["O", 0.018, 0.2273, 0.9557], ["Al", 0.1315, 0.6285, 0.64], ["O", 0.447, 0.9123, 0.6586], ["Al", 0.3931, 0.205, 0.8215], ["O", 0.4901, 0.3308, 0.8066], ["O", 0.1972, 0.4049, 0.5423], ["Al", 0.1167, 0.1139, 0.604], ["O", 0.317, 0.9221, 0.8031], ["O", 0.5486, 0.7193, 0.9591], ["O", 0.0817, 0.4113, 0.8863], ["Al", 0.2084, 0.4116, 0.6001], ["O", 0.7242, 0.0687, 0.6442], ["O", 0.37, 0.876, 0.9837], ["La", 0.4951, 0.7535, 0.5072], ["O", 0.7757, 0.0598, 0.7896], ["O", 0.0288, 0.0377, 0.4764], ["Al", 0.0736, 0.2668, 0.6732], ["Al", 0.246, 0.8617, 0.5915], ["O", 0.991, 0.5375, 0.807], ["O", 0.7246, 0.5181, 0.9572], ["Al", 0.4756, 0.9448, 0.8099], ["La", 0.9715, 0.0203, 0.915], ["O", 0.375, 0.896, 0.558], ["La", 0.0373, 0.2671, 0.5091], ["O", 0.8272, 0.1713, 0.8897], ["O", 0.877, 0.3755, 0.9922], ["O", 0.5644, 0.8271, 0.8313], ["La", 0.8781, 0.362, 0.9095], ["O", 0.6028, 0.7485, 0.5703], ["O", 0.9003, 0.3768, 0.5591], ["O", 0.3312, 0.077, 0.7081], ["O", 0.1891, 0.7704, 0.8701], ["O", 0.4402, 0.2774, 0.9613], ["La", 0.6814, 0.0562, 0.7227], ["La", 0.8797, 0.864, 0.5398], ["La", 0.557, 0.4284, 0.7433], ["O", 0.1062, 0.1148, 0.6851], ["O", 0.8612, 0.8714, 0.8822], ["O", 0.8607, 0.8401, 0.6189], ["O", 0.5053, 0.4754, 0.8883], ["O", 0.9201, 0.6358, 0.5361], ["La", 0.0359, 0.6998, 0.7452], ["Al", 0.721, 0.6662, 0.727], ["O", 0.2351, 0.2134, 0.4727], ["La", 0.7626, 0.5013, 0.4986], ["O", 0.994, 0.4655, 0.4743]]}, "definitions": "The barrier for holes is the channel's valence edge less the insulator's, and that for electrons is the insulator's conduction edge less the channel's. By our own rule, the glass's valence edge passes over one filled level for every 20 anions, which in oxides usually puts it 0.2 to 0.7 eV under the highest, and with nitrogen can put it further. Its conduction edge passes over up to as many empty levels that are spread over fewer than ten atoms.", "run_times": ["r²SCAN and HSE06 on the channel's crystal in our DFT code (8 atoms): 26 s on 16 vCPUs (Intel Xeon).", "melt, quench and vibrations of the glass with PET-MAD, 6 runs (105 atoms): 854 to 948 s each on 4 vCPUs (Intel Xeon).", "r²SCAN relaxation of the glass in our DFT code, 6 runs (105 atoms): 147 to 746 s each on 16 vCPUs (AMD EPYC, Intel Xeon).", "levels of the glass in our DFT code, once with HSE06 and twice with dielectric-dependent PBE0, 6 runs (105 atoms): 318 to 396 s each on 16 vCPUs (AMD EPYC, Intel Xeon).", "melt and quench of the insulator on the channel with PET-MAD, 10 runs (219 atoms): 588 to 718 s each on 16 vCPUs (Intel Xeon).", "r²SCAN relaxation of the stack in our DFT code, 10 runs (219 atoms): 97 to 202 s each on 16 vCPUs (AMD EPYC, Intel Xeon)."]}